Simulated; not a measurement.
{"formula": "HfMnAs", "space_group": "P2_1/m", "property": "plasma frequency and Fermi velocity", "method": {"name": "r²SCAN", "program": "The DFT code and BoltzTraP2 26.3.1", "known_error": "In our tests on 28 metals, its plasma frequencies missed the measured ones by 13% in the median and were mostly too high, most of all in the magnets Fe and FeSn, at 1.7 and 2.6 times the measured."}, "notes": ["BoltzTraP2 interpolated the bands from 1426 irreducible k-points. The sums over the Fermi surface are at 300 K, without spin–orbit coupling. The plasma frequency is Drude's, unscreened. All electrons are taken to have one mean free path λ, which isn't calculated. Correlations that make electrons heavier are left out.", "These are the figures of the magnetic order that is given, and can change much with that order.", "The remaining notes are on the crystal's structure and ground state.", "r²SCAN can give a metal moments that are too large, or that the real one lacks, and can choose the wrong order.", "r²SCAN's large moments on Mn made several metals' volumes over 5% too large in our tests."], "caution": "The crystal's structure or ground state is in some doubt; see the notes after the results.", "structure": {"cell": {"a": 6.714, "b": 3.676, "c": 11.649, "beta": 89.65}, "sites": [["Hf", "2e", 0.0399, 0.25, 0.2824], ["Hf", "2e", 0.5392, 0.25, 0.3831], ["Hf", "2e", 0.6534, 0.25, 0.0864], ["Mn", "2e", 0.0042, 0.25, 0.9146], ["Mn", "2e", 0.1338, 0.25, 0.5419], ["Mn", "2e", 0.6321, 0.25, 0.7959], ["As", "2e", 0.2465, 0.25, 0.0783], ["As", "2e", 0.2573, 0.25, 0.7482], ["As", "2e", 0.7574, 0.25, 0.5874]], "relaxed_in": "r²SCAN", "starting_structure": "a calculated one from the Open Quantum Materials Database"}, "values": {"plasma_frequency_eV": 2.02, "rms_fermi_velocity_1e5_m_per_s": 2.34, "resistivity_times_mean_free_path_1e-16_ohm_m2": 30.8, "lowest_plasma_frequency_eV": 1.75, "highest_plasma_frequency_eV": 2.32, "resistivity_times_mean_free_path_along_best_axis_1e-16_ohm_m2": 24.4, "resistivity_times_mean_free_path_along_worst_axis_1e-16_ohm_m2": 39.5, "spin_polarisation_of_current_percent": -10}, "ground_state": {"method": "r²SCAN", "program": "dft", "energy_above_hull_meV_per_atom": 13, "magnetic_order": "ferrimagnetic"}, "notes_on_the_results": {"notes": ["The plasma frequency is 2.32 eV at 4° from the normal to the bc plane, 1.94 along b and 1.75 at 4° from c, with a root mean square of 2.02.", "The resistivity times λ is 24.4 × 10⁻¹⁶ Ω m² at 3° from the normal to the bc plane, 32.3 along b and 39.5 at 3° from c, with a harmonic mean of 30.8.", "The mean plasma frequency is 1.35 eV for the majority spin and 1.50 eV for the minority spin, which add in squares. In these sums the two spins have 0.16 and 0.29 states per eV and atom, with root-mean-square velocities of 2.64 and 2.16 × 10⁵ m/s. With one relaxation time, the current's spin polarisation is 10%, in favour of the minority spin.", "The remaining notes are on the crystal's structure and ground state.", "Another structure of this formula, one built by analogy with a form of HfFeAs, in space group Pnma, lies 8 meV per atom below the crystal."]}, "run_times": {"this_property": ["r²SCAN single point with band energies, 10 runs (18 atoms, 300 k-points, spin-polarised): from 78 s (bands at 80 k-points) to 4.1 min (bands at 476 k-points) on 16 vCPUs (Intel Xeon), summing to 24 min.", "BoltzTraP2, band interpolation and Boltzmann transport, 4 runs (18 atoms, 14 bands): from 3 s (80 irreducible k-points) to 11 s (1,426 irreducible k-points) on 4 vCPUs (Intel Xeon), summing to 25 s.", "Together these used 6.5 vCPU-hours."]}}